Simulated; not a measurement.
{"formula": "NaCu2NiCl6", "space_group": "P-1", "property": "effective masses", "method": {"name": "r²SCAN+U without spin–orbit coupling or phonons, as the bare bands' conductivity masses, averaged over each edge's carriers at 300 K", "program": "The DFT code and BoltzTraP2 26.3.1", "known_error": "Our tests don't cover masses that fail their checks, or that are from a gap under 0.1 eV."}, "notes": ["Values are capped at 50 mₑ. A heavier mass is only rough, and the interpolation's noise can make it far too light.", "These masses can depend strongly on the U, and with the same U two codes differed by a quarter in one of our tests. Real carriers in such a crystal may hop as small polarons, which are left out.", "The remaining notes are on the crystal's structure and ground state.", "r²SCAN binds monovalent Cu in halides too weakly against divalent Cu and the metal, by 0.3 to 0.5 eV for each Cu atom in our tests against measurement. So it makes the real CuCl, CuBr and CuI unstable, and halides with less Cu too stable.", "r²SCAN+U can choose the wrong magnetic order, or give one to a crystal that really has none."], "caution": "Some of these results are doubtful; see the notes after them.", "structure": {"cell": {"a": 6.084, "b": 6.107, "c": 7.248, "alpha": 69.73, "beta": 65.39, "gamma": 63.98}, "sites": [["Na", "1a", 0, 0, 0], ["Cu", "2i", 0.1652, 0.1879, 0.4764], ["Ni", "1h", 0.5, 0.5, 0.5], ["Cl", "2i", 0.116, 0.4124, 0.7152], ["Cl", "2i", 0.2381, 0.8813, 0.3063], ["Cl", "2i", 0.4471, 0.7396, 0.7228]], "relaxed_in": "r²SCAN+U (U = 2.4 eV on Ni)", "starting_structure": "a calculated one from the Alexandria database"}, "values": {"electron_mass_mₑ": null, "hole_mass_mₑ": null}, "ground_state": {"method": "r²SCAN+U", "program": "dft", "energy_above_hull_meV_per_atom": 38, "magnetic_order": "antiferromagnetic"}, "notes_on_the_results": {"notes": ["Carrier masses, by BoltzTraP2 on the DFT code's bands in r²SCAN+U without spin–orbit coupling, whose gap is 0.09 eV. They are averaged over the carriers in all of a band edge's valleys at 300 K, with one relaxation time. The figures in these notes are only a guide, and aren't given as values.", "Electrons: 9.68 mₑ at 10° from [110], 52 at 14° from [1−1−1] and 110 at 15° from [01−1], with a harmonic mean of 22.7. Their density-of-states mass, with all bands and valleys, is 17.2 mₑ. At the edge's own wavevector, the next band of its spin lies 1.43 eV higher. Among the states within 0.1 eV of the edge, that vertical distance falls to about 1.38 eV.", "Holes: 10.6 mₑ at 7° from [110], 53 at 16° from [1−1−1] and 120 at 16° from [01−1], with a harmonic mean of 24.7. Their density-of-states mass, with all bands and valleys, is 15.7 mₑ. At the edge's own wavevector, the next band of its spin lies 0.71 eV lower. Among the states within 0.1 eV of the edge, that vertical distance falls to about 0.59 eV.", "The magnetic cell is twice as large as the crystal's primitive cell. That folds the bands, so the next band can be the same one, brought from another wavevector.", "With a gap under 0.1 eV the masses are unsure, since a slight error in the levels could close it, or change a light mass greatly.", "The remaining notes are on the crystal's structure and ground state.", "The crystal's relaxation began in space group R-3 with 10 atoms in the primitive cell, and didn't keep that symmetry.", "The crystal has moments on Cu, which has no U, and in our tests on such compounds so narrow a gap in r²SCAN+U was typically a seventh of HSE06's."]}, "run_times": {"this_property": ["r²SCAN+U single point with band energies, 5 runs (20 atoms, 224 k-points, spin-polarised): from 47 s (bands at 2 k-points) to 3.8 min (bands at 71 k-points) on 16 vCPUs (Intel Xeon), summing to 13 min.", "BoltzTraP2, band interpolation and Boltzmann transport (20 atoms, 4 bands, 256 irreducible k-points): 3 s on 4 vCPUs (Intel Xeon).", "Together these used 3.4 vCPU-hours."]}}